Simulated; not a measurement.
{"material": "amorphous SiO₂/largely crystalline HfO₂ with an oxide layer of 50% Be and 50% Mg, at 10.9×10¹⁴ cations/cm²", "family": "thinner and thicker dipole layers between amorphous silica and largely crystalline hafnia", "design": {"dopant": "Be", "codopant": "Mg", "share": 50, "cations": 12}, "added_cations_1e14_per_cm2": {"Be": 5.44, "Mg": 5.44}, "method": "Learned potentials made this structure. NEP89 quenched the two films, and PET-MAD relaxed them, and then, with every mass set to 25 u, melted the middle of the stack at 5000 K, held it at 3200 K for 4.5 ps, cooled it to 1400 K in 9 ps and then to 100 K, and relaxed it. r²SCAN at 500 eV (PAW, Γ point, dipole correction) then relaxed it for up to 12 steps, towards 0.12 eV/Å. Atoms tagged 0 stayed where the potentials put them, and those tagged 2 moved as one body. The undoped stacks' and crystalline oxides' values were calculated beforehand in the DFT code, with the same PAW files. A threshold shift is the vacuum step of a blank, which is the same stack with a layer of HfO₂, less this stack's. The blank's layer has as many cations as this one. What HSE06 adds to the blank is taken from a blank with eight. No cell was tested for whether bonds still join the silica to the hafnia.", "check_against_measurements": "At this dose the method failed its check. With La, Al and Y, mean shifts from the blank were 0.37 V off, where predicting no shift gives 0.29, though the three came out in the measured order. From the stack with no layer, which wasn't the check's zero, they were 0.20 V off. The measured values were interpolated or scaled from other doses, and the other elements and quantities are unchecked at this one. No measured shift was compared for Be. Measured with Mg alone, in other stacks: −0.2 V (Ritzenthaler et al., ICICDT 2015) and −0.5 V (Sato et al., VLSI Symposium 2008), both at unknown doses.", "limits": "There is no silicon channel, gate metal or fixed charge, and the layer was put at the interface by hand. The potentials have no explicit long-range electrostatics. PET-MAD's energies favour large dipoles more than r²SCAN's do, so it probably exaggerates differences between layers. The slab's free faces can set its gap. The melt's height is fixed by an assumed volume for each oxide, which the added thickness mostly repeats.", "note": "This is one small glass. Its step scatters from glass to glass by 0.6 to 1.2 V, depending on the layer, so only the mean of many is a prediction. A state's shares are as the DFT code divides it among the atoms, and another division would give other shares.", "zero_of_the_shifts": "The blank only adds HfO₂ to HfO₂, which should shift nothing, yet its vacuum step lies 0.41 ± 0.05 V from that of the stack with no layer, for an unknown cause. So the zero of these shifts is unsure by about that much, and those from the blank were mostly more negative than the measured ones. This layer's mean shift is negative from the blank and positive from the stack with no layer, so the calculation doesn't show which way it moves a threshold.", "threshold_shift_of_all_cells_V": {"mean": -0.399, "standard_error": 0.084, "cells": 128, "mean_from_the_stack_with_no_layer": 0.011}, "r2SCAN": {"vacuum_step_hafnia_less_silica_eV": -0.037, "slab_gap_eV": 3.741, "highest_filled_state_shares": {"O": 0.93, "Si": 0.0, "Hf": 0.01, "Be": 0.02, "Mg": 0.03}, "lowest_empty_state_shares": {"O": 0.67, "Si": 0.23, "Hf": 0.01, "Be": 0.03, "Mg": 0.06}, "threshold_shift_V": -1.773, "largest_force_left_eV_per_angstrom": 0.105, "dopants": {"Be": {"effective_coordination_number": 3.01, "oxygen_bond_angstrom": 1.559, "share_of_its_oxygens_on_Si": 0.63, "share_of_its_oxygens_on_Hf": 0.42}, "Mg": {"effective_coordination_number": 4.4, "oxygen_bond_angstrom": 2.027, "share_of_its_oxygens_on_Si": 0.81, "share_of_its_oxygens_on_Hf": 0.24}}, "Si_O_Si_bridges": 37, "oxygens_on_one_Si": 22, "O_O_bonds": 0}, "structure_from_the_learned_potentials": {"cell_angstrom": [10.5, 10.5, 29.0], "elements": "O Si Si Si O O O Si O O O Si Si O Si O Si Si Si O Si O O Si O O O Si Si O O O O O Si O O Si O O Si O O O O Si O O Si O O O O Si O Si O O O Si Si O O Si O O O O O O O O Hf O O Hf O O O O Hf O O Hf Hf O Hf O O O Hf O Hf O O O O O Hf O Hf O O O Hf O O Hf O O Hf Hf O O Hf O O O O Hf Hf O O O O Hf O Hf O O Hf O O O Hf O O O Hf O Hf O O Hf O O O O O Be Be O Mg Mg Be Be Mg Mg O O Be Mg O Mg O Be O O", "tags": "111000111110010001101110010110011100010110000011001010110000011100100001212122111212211222111112212121112212111121222211221111222212112222221121111111111111111111111111", "positions_angstrom": [[5.484, 2.942, 12.038], [3.936, 3.202, 11.715], [6.439, 7.326, 9.404], [1.159, 3.825, 6.236], [6.919, 7.622, 6.251], [6.469, 1.469, 6.473], [10.132, 3.931, 10.091], [9.671, 2.59, 10.924], [7.899, 10.123, 11.313], [10.263, 2.632, 12.409], [5.756, 8.397, 16.17], [8.874, 3.632, 6.561], [10.361, 4.846, 8.736], [7.662, 0.963, 14.676], [3.841, 4.795, 6.039], [1.033, 4.197, 7.822], [7.846, 0.888, 7.15], [7.39, 0.738, 10.32], [4.72, 9.868, 10.14], [4.77, 3.497, 5.64], [7.026, 6.212, 11.895], [9.951, 1.165, 10.184], [3.397, 9.528, 15.631], [8.081, 8.376, 7.135], [1.217, 0.791, 8.472], [7.72, 6.349, 15.334], [1.856, 8.238, 7.653], [4.661, 3.252, 15.711], [0.478, 0.019, 9.652], [8.982, 2.022, 6.854], [10.392, 9.069, 9.105], [5.463, 6.322, 12.201], [5.51, 8.418, 10.261], [4.353, 7.626, 14.042], [2.26, 1.358, 7.37], [3.602, 4.779, 7.638], [3.718, 9.927, 8.863], [2.547, 0.174, 12.003], [2.317, 4.683, 5.447], [7.91, 2.345, 10.956], [9.944, 4.024, 15.915], [7.567, 8.204, 8.694], [1.594, 2.268, 6.221], [10.159, 4.002, 5.609], [4.715, 6.122, 5.718], [6.066, 3.047, 6.524], [3.158, 4.215, 12.716], [5.739, 0.623, 10.21], [0.318, 7.854, 8.129], [0.245, 6.421, 8.902], [1.544, 10.265, 10.816], [8.157, 9.908, 6.594], [0.084, 5.523, 15.948], [4.162, 3.597, 8.581], [2.947, 1.802, 12.03], [4.688, 8.862, 15.014], [7.372, 3.883, 5.999], [3.384, 2.216, 8.182], [7.768, 0.681, 8.736], [3.17, 9.232, 7.486], [5.41, 7.195, 6.728], [3.891, 3.751, 10.163], [7.16, 6.182, 10.261], [0.378, 9.694, 14.051], [5.585, 6.609, 8.243], [2.811, 0.039, 6.593], [0.694, 3.119, 15.325], [9.612, 7.793, 7.008], [8.996, 4.578, 7.884], [4.389, 8.449, 6.796], [5.712, 3.369, 8.095], [3.924, 9.844, 11.583], [4.192, 0.083, 23.124], [2.131, 10.314, 17.814], [5.664, 0.084, 21.74], [3.192, 0.174, 19.487], [2.899, 8.841, 23.497], [8.184, 7.083, 21.545], [5.49, 1.831, 15.769], [7.098, 7.032, 17.875], [8.769, 10.456, 16.08], [8.188, 3.584, 21.546], [9.62, 8.883, 19.7], [4.192, 3.584, 23.127], [6.776, 5.337, 22.031], [4.627, 6.978, 18.019], [0.528, 5.497, 18.096], [5.659, 7.085, 21.737], [0.093, 1.834, 23.547], [0.092, 8.835, 23.55], [5.913, 1.842, 18.052], [1.844, 7.128, 17.961], [8.552, 3.56, 19.386], [7.057, 8.861, 19.786], [4.656, 0.019, 17.799], [2.939, 0.085, 21.539], [5.34, 8.833, 23.552], [1.778, 8.868, 19.915], [9.444, 3.584, 23.128], [5.531, 9.942, 14.071], [1.526, 5.338, 22.025], [9.894, 10.447, 17.752], [9.583, 5.372, 19.556], [9.904, 9.166, 12.872], [1.529, 1.836, 22.024], [0.408, 7.087, 21.734], [9.843, 7.24, 17.803], [6.779, 1.834, 22.032], [9.548, 1.906, 19.63], [4.267, 8.831, 19.668], [5.707, 8.713, 18.243], [8.478, 7.165, 19.408], [5.664, 3.585, 21.74], [7.039, 5.389, 19.897], [1.528, 8.836, 22.023], [0.413, 0.086, 21.734], [0.091, 5.336, 23.55], [5.337, 5.335, 23.553], [1.767, 5.309, 19.855], [2.966, 3.512, 19.386], [9.442, 7.085, 23.127], [8.19, 0.078, 21.547], [4.304, 5.11, 19.593], [0.395, 8.691, 15.321], [4.348, 1.966, 19.341], [8.584, 0.213, 19.42], [2.937, 3.586, 21.543], [9.447, 0.082, 23.126], [8.15, 5.337, 23.501], [8.153, 1.836, 23.502], [0.619, 8.877, 18.231], [2.897, 5.34, 23.496], [1.916, 1.82, 19.925], [7.06, 3.582, 17.981], [6.778, 8.835, 22.03], [2.932, 7.094, 21.541], [0.412, 3.587, 21.735], [2.9, 1.837, 23.496], [4.189, 7.086, 23.125], [5.341, 1.834, 23.553], [3.182, 7.021, 19.45], [10.237, 0.565, 14.712], [8.15, 8.834, 23.503], [5.828, 5.308, 18.297], [9.712, 3.814, 17.527], [1.939, 3.909, 17.645], [3.117, 2.976, 15.286], [8.72, 3.606, 14.97], [8.236, 8.672, 15.964], [6.166, 0.738, 14.735], [1.942, 3.29, 16.237], [5.318, 4.434, 14.823], [5.539, 8.365, 12.583], [1.78, 2.972, 13.596], [6.888, 3.407, 11.768], [7.157, 7.533, 16.101], [7.254, 4.758, 14.507], [4.3, 5.692, 13.59], [6.994, 1.749, 19.838], [7.606, 7.677, 12.36], [8.558, 8.981, 12.192], [9.568, 7.206, 15.66], [7.521, 4.72, 12.415], [9.175, 1.997, 13.936], [4.684, 3.669, 17.319], [3.345, 10.211, 16.903], [1.832, 10.257, 13.374], [7.331, 0.335, 17.676]]}, "structure_after_r2SCAN": {"cell_angstrom": [10.5, 10.5, 29.0], "elements": "O Si Si Si O O O Si O O O Si Si O Si O Si Si Si O Si O O Si O O O Si Si O O O O O Si O O Si O O Si O O O O Si O O Si O O O O Si O Si O O O Si Si O O Si O O O O O O O O Hf O O Hf O O O O Hf O O Hf Hf O Hf O O O Hf O Hf O O O O O Hf O Hf O O O Hf O O Hf O O Hf Hf O O Hf O O O O Hf Hf O O O O Hf O Hf O O Hf O O O Hf O O O Hf O Hf O O Hf O O O O O Be Be O Mg Mg Be Be Mg Mg O O Be Mg O Mg O Be O O", "tags": "111000111110010001101110010110011100010110000011001010110000011100100001212122111212211222111112212121112212111121222211221111222212112222221121111111111111111111111111", "positions_angstrom": [[5.444, 2.885, 12.03], [3.901, 3.172, 11.694], [6.45, 7.309, 9.403], [1.159, 3.825, 6.236], [6.919, 7.622, 6.251], [6.469, 1.469, 6.473], [10.119, 3.931, 10.082], [9.654, 2.581, 10.891], [7.969, 10.06, 11.282], [10.29, 2.613, 12.356], [5.658, 8.42, 15.98], [8.874, 3.632, 6.561], [10.361, 4.846, 8.736], [7.546, 0.993, 14.441], [3.841, 4.795, 6.039], [1.033, 4.197, 7.822], [7.846, 0.888, 7.15], [7.413, 0.682, 10.325], [4.71, 9.841, 10.146], [4.77, 3.497, 5.64], [7.028, 6.142, 11.848], [9.936, 1.17, 10.141], [3.313, 9.586, 15.424], [8.081, 8.376, 7.135], [1.217, 0.791, 8.472], [7.589, 6.328, 15.158], [1.856, 8.238, 7.653], [4.513, 3.221, 15.548], [0.465, 0.018, 9.639], [8.982, 2.022, 6.854], [10.392, 9.069, 9.105], [5.463, 6.252, 12.137], [5.506, 8.389, 10.262], [4.247, 7.638, 13.874], [2.26, 1.358, 7.37], [3.602, 4.779, 7.638], [3.718, 9.927, 8.863], [2.512, 0.15, 11.989], [2.317, 4.683, 5.447], [7.903, 2.296, 10.96], [9.834, 4.016, 15.74], [7.567, 8.204, 8.694], [1.594, 2.268, 6.221], [10.159, 4.002, 5.609], [4.715, 6.122, 5.718], [6.066, 3.047, 6.524], [3.084, 4.205, 12.63], [5.763, 0.565, 10.236], [0.318, 7.854, 8.129], [0.245, 6.421, 8.902], [1.508, 10.25, 10.805], [8.157, 9.908, 6.594], [-0.006, 5.499, 15.718], [4.162, 3.597, 8.581], [2.914, 1.776, 11.978], [4.59, 8.882, 14.836], [7.372, 3.883, 5.999], [3.384, 2.216, 8.182], [7.768, 0.681, 8.736], [3.17, 9.232, 7.486], [5.41, 7.195, 6.728], [3.895, 3.751, 10.151], [7.179, 6.14, 10.214], [0.35, 9.614, 14.043], [5.585, 6.609, 8.243], [2.811, 0.039, 6.593], [0.55, 3.053, 15.172], [9.612, 7.793, 7.008], [8.996, 4.578, 7.884], [4.389, 8.449, 6.796], [5.712, 3.369, 8.095], [3.872, 9.819, 11.547], [4.059, 0.107, 22.898], [1.979, 10.351, 17.562], [5.532, 0.108, 21.513], [3.024, 0.197, 19.265], [2.767, 8.865, 23.27], [8.052, 7.106, 21.318], [5.373, 1.83, 15.547], [6.982, 7.065, 17.652], [8.544, 10.46, 15.905], [8.055, 3.607, 21.32], [9.501, 8.896, 19.443], [4.06, 3.608, 22.9], [6.644, 5.36, 21.804], [4.509, 7.014, 17.814], [0.413, 5.513, 17.912], [5.527, 7.109, 21.51], [-0.04, 1.857, 23.321], [-0.04, 8.859, 23.323], [5.769, 1.854, 17.887], [1.724, 7.133, 17.727], [8.419, 3.587, 19.177], [6.932, 8.878, 19.576], [4.502, 0.057, 17.598], [2.806, 0.108, 21.312], [5.207, 8.856, 23.326], [1.637, 8.895, 19.656], [9.312, 3.607, 22.901], [5.456, 9.937, 13.88], [1.393, 5.362, 21.799], [9.73, 10.472, 17.515], [9.462, 5.393, 19.367], [9.927, 8.973, 12.871], [1.397, 1.86, 21.797], [0.276, 7.111, 21.508], [9.712, 7.22, 17.576], [6.647, 1.858, 21.806], [9.401, 1.924, 19.406], [4.139, 8.865, 19.457], [5.578, 8.759, 18.051], [8.365, 7.186, 19.191], [5.532, 3.609, 21.514], [6.908, 5.416, 19.665], [1.396, 8.86, 21.796], [0.281, 0.109, 21.507], [-0.042, 5.359, 23.323], [5.205, 5.359, 23.326], [1.643, 5.334, 19.632], [2.848, 3.528, 19.177], [9.309, 7.108, 22.9], [8.058, 0.102, 21.32], [4.178, 5.136, 19.367], [0.425, 8.642, 15.34], [4.219, 1.981, 19.167], [8.461, 0.22, 19.21], [2.804, 3.61, 21.316], [9.314, 0.106, 22.9], [8.018, 5.36, 23.274], [8.02, 1.86, 23.275], [0.492, 8.892, 17.927], [2.764, 5.364, 23.27], [1.777, 1.845, 19.695], [6.922, 3.598, 17.765], [6.645, 8.858, 21.804], [2.8, 7.117, 21.314], [0.279, 3.61, 21.508], [2.768, 1.861, 23.269], [4.056, 7.11, 22.899], [5.208, 1.858, 23.326], [3.049, 7.06, 19.224], [10.112, 0.472, 14.6], [8.018, 8.857, 23.276], [5.694, 5.333, 18.09], [9.582, 3.847, 17.345], [1.803, 3.912, 17.441], [2.975, 2.915, 15.13], [8.602, 3.572, 14.825], [8.15, 8.656, 15.705], [6.049, 0.772, 14.503], [1.798, 3.22, 16.081], [5.168, 4.438, 14.708], [5.568, 8.289, 12.518], [1.67, 2.963, 13.468], [6.848, 3.348, 11.747], [7.055, 7.52, 15.946], [7.109, 4.696, 14.44], [4.192, 5.705, 13.483], [6.862, 1.755, 19.617], [7.612, 7.608, 12.296], [8.585, 8.885, 12.164], [9.469, 7.179, 15.464], [7.504, 4.648, 12.353], [9.152, 1.976, 13.847], [4.529, 3.634, 17.149], [3.219, 10.266, 16.694], [1.768, 10.239, 13.341], [7.144, 0.296, 17.474]]}, "run_times": ["melt and quench of 2 cells with the learned potential PET-MAD, 64 runs (168 atoms): 2,767 to 6,503 s each on 4 vCPUs (AMD EPYC, Intel Xeon).", "r²SCAN relaxation, 128 runs (168 atoms): 121 to 727 s each on 16 vCPUs (AMD EPYC, Intel Xeon).", "HSE06 single point, 4 runs (168 atoms): 395 to 955 s each on 16 vCPUs (AMD EPYC, Intel Xeon)."]}